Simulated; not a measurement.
{"material": "amorphous Sb₂₉Ge₂₁S₅₀", "nominal_atomic_percent": {"Ge": 21.0, "S": 50.0, "Sb": 29.0}, "how_its_cells_were_made": "A learned potential (a NEP) cooled 6 melts of about 100 atoms (starting temperature 1200 K) at 0.7 K/ps, under 0.3 GPa, and another, PET-MAD, annealed them. VASP, in r²SCAN+rVV10 without spin, then relaxed each glass's atoms and volume at 0 K. The melts were cooled under a load, which was chosen to bring six trial glasses near their measured densities. So fast a quench leaves more disorder than a real glass has, and the composition may really crystallise or unmix.", "cell": "Number 6 of 6. One cell's values scatter about the glass's.", "atoms_in_the_cell": {"Ge": 21, "S": 51, "Sb": 30}, "structure": {"method": "A learned potential's quench, last relaxed in r²SCAN+rVV10 by our DFT code.", "cubic_cell_side_angstrom": 14.009, "positions_angstrom": {"Ge": [[9.61, 2.08, 11.69], [6.07, 1.3, 3.52], [12.76, 4.38, 3.65], [2.75, 11.75, 3.09], [10.32, 12.8, 10.0], [4.11, 3.31, 9.87], [4.71, 14.0, 10.44], [0.56, 3.3, 6.32], [0.68, 13.64, 1.34], [10.67, 1.45, 8.32], [8.63, 13.11, 2.7], [7.8, 9.32, 12.21], [4.14, 7.38, 6.33], [0.67, 11.7, 4.45], [2.4, 0.64, 7.77], [9.74, 12.78, 6.09], [12.63, 0.67, 13.08], [2.61, 4.84, 4.82], [9.36, 4.57, 9.18], [7.31, 3.91, 2.68], [3.2, 6.69, 10.13]], "S": [[2.7, 7.86, 8.12], [4.59, 5.29, 5.8], [10.97, 3.43, 2.65], [7.68, 7.06, 12.49], [12.54, 3.07, 5.49], [8.57, 12.89, 12.66], [9.96, 1.02, 6.25], [5.57, 13.19, 8.52], [4.87, 10.2, 10.19], [2.18, 2.64, 4.89], [10.95, 6.97, 1.59], [2.79, 13.8, 2.14], [10.05, 6.73, 9.64], [3.19, 3.85, 13.32], [12.83, 12.66, 12.06], [0.45, 13.79, 5.22], [5.23, 6.37, 1.24], [7.95, 12.41, 4.84], [11.88, 2.3, 11.75], [13.54, 4.58, 0.27], [8.05, 4.1, 0.64], [11.36, 0.45, 0.81], [2.34, 5.4, 2.7], [7.76, 4.33, 7.79], [0.72, 2.26, 8.25], [0.71, 1.19, 13.68], [8.96, 0.91, 9.78], [7.56, 5.81, 3.84], [11.45, 11.44, 5.56], [10.02, 9.63, 12.42], [8.73, 10.83, 1.69], [2.51, 0.12, 10.16], [8.09, 2.15, 3.89], [0.78, 10.21, 6.15], [1.3, 5.52, 10.29], [4.98, 0.5, 5.27], [5.15, 3.12, 2.62], [4.58, 11.38, 4.32], [12.14, 0.04, 9.08], [6.22, 13.61, 2.0], [0.03, 8.88, 10.22], [0.97, 5.51, 6.2], [4.98, 5.37, 9.6], [8.81, 4.11, 11.31], [11.29, 3.57, 8.6], [9.33, 11.84, 8.03], [2.91, 8.18, 4.68], [5.69, 2.01, 10.86], [5.18, 12.93, 12.32], [4.11, 2.47, 7.77], [5.9, 8.67, 6.58]], "Sb": [[0.84, 8.28, 1.96], [0.78, 3.5, 2.12], [1.5, 6.71, 13.61], [3.51, 10.34, 8.18], [0.65, 11.62, 13.5], [9.22, 8.29, 6.21], [9.55, 5.55, 5.3], [10.37, 11.67, 13.81], [1.86, 3.35, 11.32], [4.8, 9.1, 3.37], [11.83, 6.89, 3.88], [8.5, 1.06, 13.92], [1.44, 11.11, 10.11], [6.64, 10.2, 0.46], [6.27, 1.24, 7.25], [3.8, 8.01, 12.33], [13.17, 7.71, 12.28], [12.92, 0.4, 3.25], [13.72, 11.75, 7.78], [7.3, 10.22, 9.75], [7.46, 7.61, 8.39], [11.93, 9.96, 9.24], [11.0, 4.69, 0.58], [5.56, 1.01, 13.69], [3.04, 9.94, 1.21], [11.51, 7.51, 7.76], [12.26, 11.61, 3.24], [5.15, 5.49, 12.91], [7.5, 7.36, 0.95], [12.85, 9.62, 0.42]]}}, "density": {"method": "The volume that VASP's r²SCAN+rVV10 gave after the learned potential's quench.", "known_error": "It was about 4% under the measured density in 32 chalcogenide glasses and films.", "g_per_cm3": 4.11}, "thermal_conductivity": {"method": "Calculated by the harmonic theory of Allen and Feldman, in r²SCAN+rVV10 without spin, by our plane-wave PAW DFT code. That relaxed the cell's atoms again at its volume, to 0.003 eV/Å, and found its force constants by perturbation theory, at 300 eV and Γ. They were interpolated to 4×4×4 wavevectors, with the long-ranged forces of the Born charges. A mode's diffusivity sums its couplings to the others by the heat flux, and we gave that sum's delta function a Gaussian's standard deviation of 0.49 meV, which is four spacings of the lower half of the modes. The modes have Bose–Einstein statistics, and the structure is frozen at every temperature. Anharmonicity, the long free paths of sound waves, any electrons' heat and a film's interfaces are left out.", "known_error": "It usually reads low, and it failed its check on changes. For about 35 chalcogenide glasses and films at room temperature, it gave a median of about 0.75 of the measured value, and 0.6 to 1.15 for eight in ten. Most bulk selenides read about 0.7, as did Ge₂Sb₂Te₅, the best-measured film, while one laboratory's films and two Te-rich glasses mostly read high. It followed the changes among bulk Ge–Ga–Se glasses, but among like tellurides it did worse than assuming none. Other temperatures are unchecked, and many such glasses soften or crystallise below 600 K.", "at_300_k_w_per_m_k": 0.176, "along_x_y_and_z_at_300_k_w_per_m_k": [0.159, 0.16, 0.209], "by_temperature_w_per_m_k": {"100 K": 0.151, "150 K": 0.164, "200 K": 0.17, "250 K": 0.174, "300 K": 0.176, "400 K": 0.178, "500 K": 0.179, "600 K": 0.18}}, "dielectric_response": {"method": "Perturbation theory in r²SCAN+rVV10 by our DFT code, on one shifted k-point, with the ions' part from the harmonic modes at Γ. One soft mode can dominate that part in a cell.", "known_error": "These weren't checked against measurements, and defect levels in a quenched cell's gap can inflate them. In 99 chalcogenide cells the electronic constant was a median 6% above that of a method in VASP, and the static one 9%.", "electronic_dielectric_constant": 9.12, "static_dielectric_constant": 20.7, "mean_born_charges_e": {"Ge": 2.49, "S": -1.94, "Sb": 1.55}}, "run_times": ["r²SCAN+rVV10 relaxation, perturbation theory with a field and Allen–Feldman sums in our DFT code (102 atoms): 685 s on 16 vCPUs (AMD EPYC)."]}